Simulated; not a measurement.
{"formula": "PbZrO3", "space_group": "Pbam", "property": "a dopant's or impurity's charge states, levels and formation energy", "of": {"defect": "interstitial Mg"}, "series": ["Guests between the atoms in PbZrO3 (Pbam)", "Mg between the atoms in different crystals"], "results": {"r²SCAN": {"method": {"name": "r²SCAN supercell at one k-point, searched from several starting structures in PBEsol, corrected for its size, and set against HSE06's band edges, with the energies of the states that are stable or nearly so from a larger supercell of 160 atoms", "program": "VASP 6.6.1 for the supercells and the alignment of the band edges, and our DFT code for the host's permittivities, gap in HSE06 and competing phases, with our own scripts for the search, the relaxations and the size correction", "known_error": "As it's run here, against 10 measured levels of interstitials (all in Si or Ge), this method was 0.08 eV off on average, or 7% of the gap (18% at worst), where guessing mid-gap is 27% off. Any that it didn't find in the gap (2) count as at its edge. That passed our mark. The tests of the method as it's run here weren't blind: the calculation, and our rules for which values count, were refined after results on those cases had been seen, though nothing was fitted to them. Formation energies were checked only for 8 interstitial 3d metals in Si, and were 0.43 eV (16%) from measured ones on average, and mostly too low.", "formation_energies": "They are VASP's, all shifted by under 0.01 eV, which is our DFT code's difference from it on single points at a charge of +2, each with its own elements. That is because VASP's PAW files here are lighter."}, "values": {"host_band_gap_in_HSE06_eV": 3.85, "stable_charges": [2], "further_charges_may_be_stable": true, "transition_levels": [], "formation_energy_with_fermi_level_at_valence_band_top_eV": {"+2": -2.01}, "formation_energy_with_fermi_level_in_mid_gap_eV": 1.84, "growth_for_these_energies": {"favours_the_defect": "most", "chemical_potentials_from_elements_at_0_K_eV": {"Mg": -3.45}, "in_equilibrium_with": ["the phases into which the crystal would decompose, in its place", "elemental Pb", "solid PbO from the Materials Project", "solid MgO from the Materials Project"]}}, "bader_charges": {"method": "Bader's partition of r²SCAN's density in our DFT code, on VASP's structures and spins, in units of e. They are usually much smaller than formal charges.", "by_the_cell's_charge": {"+2": {"guest": 1.71, "nearest_neighbours": [{"element": "O", "count": 4, "mean_charge": -1.44, "in_the_perfect_crystal": -1.35}]}, "−2": {"guest": 1.7, "nearest_neighbours": [{"element": "O", "count": 4, "mean_charge": -1.45, "in_the_perfect_crystal": -1.35}]}}}, "second_code": {"method": "Our DFT code repeated the stable states in r²SCAN as single points on VASP's structures and spins, with its own PAW files and its own energies of the elements. It then searched each for a lower electronic state, with the spin free and the atoms held. The structures, the band edges, any change in a larger supercell and any hydrogen-like estimate are taken from the first calculation, so those aren't checked.", "formation_energy_from_the_elements_in_mid_gap": {"VASP_eV": -1.61, "dft_eV": -1.61, "difference_as_percent": -0.1}, "search_by_charge": {"+2": "It found no state more than 0.05 eV lower.", "−2": "It found no state more than 0.05 eV lower."}}}, "HSE06": {"method": {"name": "HSE06 supercell at one k-point, with the atoms relaxed from where r²SCAN left them after a search in PBEsol, and corrected for its size, with r²SCAN's changes of energy in a larger supercell of 160 atoms", "program": "Our DFT code, after the semilocal runs in VASP 6.6.1, with our own scripts for the search, the relaxations and the size correction", "known_error": "As it's run here, against 9 measured levels of interstitials (all in Si or Ge), this method was 0.13 eV off on average, or 12% of the gap (28% at worst), where guessing mid-gap is 26% off. Any that it didn't find in the gap (2) count as at its edge. That missed our pass mark, since it lacked over a fifth of the levels. It gave no value for 1 more. The tests of the method as it's run here weren't blind: the calculation, and our rules for which values count, were refined after results on those cases had been seen, though nothing was fitted to them."}, "values": {"host_band_gap_eV": 3.93, "stable_charges": [2], "further_charges_may_be_stable": true, "transition_levels": []}}, "DD-RSH-CAM": {"method": {"name": "DD-RSH-CAM supercell at one k-point, with the atoms relaxed from where r²SCAN left them after a search in PBEsol, and corrected for its size, with r²SCAN's changes of energy in a larger supercell of 160 atoms", "program": "Our DFT code, after the semilocal runs in VASP 6.6.1, with our own scripts for the search, the relaxations and the size correction", "known_error": "As it's run here, against 9 measured levels of interstitials (all in Si or Ge), this method was 0.23 eV off on average, or 20% of the gap (54% at worst), and mostly too high, where guessing mid-gap is 26% off. Any that it didn't find in the gap (2) count as at its edge. That missed our pass mark, since it lacked over a fifth of the levels. It gave no value for 1 more. The tests of the method as it's run here weren't blind: the calculation, and our rules for which values count, were refined after results on those cases had been seen, though nothing was fitted to them."}, "values": {"stable_charges": null, "transition_levels": null}}}, "formation_energy_from_the_elements_in_mid_gap": {"about": "The guest comes from its element at 0 K, and any atom that it replaces returns to its own, so no compound limits their chemical potentials. The Fermi level is in the middle of HSE06's gap, and each method has its own lowest charge there. The elements have r²SCAN's structures and magnetic orders in each method, but for weak moments and moves worth under 0.05 eV, and any change that r²SCAN found in a larger supercell is added in each. Unless it's noted otherwise, the r²SCAN and rev-vdW-DF2 values are VASP's, shifted by our DFT code's difference from it on single points in r²SCAN. The HSE06 value comes from the same code and supercells as its levels, with no dispersion forces. The rev-vdW-DF2 value comes from single points in VASP on r²SCAN's structures and spins, at each charge within 0.5 eV of the lowest in r²SCAN. HSE06's and rev-vdW-DF2's formation energies haven't been checked against measurements.", "r²SCAN": {"program": "VASP, shifted towards our DFT code", "charge": 2, "energy_eV": -1.61}, "HSE06": {"program": "our DFT code", "charge": 2, "by_charge_with_fermi_level_at_valence_band_top_eV": {"+2": -5.52}}, "rev-vdW-DF2": {"program": "VASP, shifted towards our DFT code", "charge": 2, "energy_eV": -1.19}}, "explaining_quantities": {"about": "These are for the first supercell, and the charges that came out stable, except those whose energy is only an estimate. Each functional relaxes from the last one's structure, and stops once it's predicted to gain under 8 meV more (16 in r²SCAN, after its first step), so distances may be a few hundredths of an Å off its own minimum, or still the last one's. One k-point can split bonds that should be equal, by as much as 6% for a soft centre in a narrow gap, and so a splitting of that size doesn't show a real distortion. A guest's move off its site may be false too. Orbitals are Kohn–Sham ones at the supercell's one k-point, which misses the band edges, and count from that functional's own valence-band top with no correction for the cell's charge, so they aren't transition levels. The nearest atoms needn't all be bonded.", "host_band_edges_on_r²SCAN's_structure_with_the_mean_potentials_aligned": {"r²SCAN": {"valence_band_top_eV": 0.0, "conduction_band_bottom_eV": 3.27}, "HSE06": {"valence_band_top_eV": -0.44, "conduction_band_bottom_eV": 3.41}}, "host_static_permittivity_in_r²SCAN_principal_values": [45.6, 101.4, 156.6], "r²SCAN": {"moments_and_shares": "within VASP's atomic spheres", "by_charge": {"+2": {"nearest_atoms_Å": {"O": [1.97, 2.0, 2.0, 2.0]}, "largest_move_of_a_host_atom_Å": 0.67, "the_cell's_moment_μB": 0, "highest_filled_orbital": {"eV": -0.25, "percent_on_the_guest": 0}, "lowest_empty_orbital": {"eV": 3.69, "percent_on_the_guest": 3}}, "-2": {"is_settled": false, "nearest_atoms_Å": {"O": [2.01, 2.02, 2.03, 2.03]}, "largest_move_of_a_host_atom_Å": 1.5, "the_cell's_moment_μB": 0, "highest_filled_orbital": {"eV": 1.85, "percent_on_the_guest": 2}, "lowest_empty_orbital": {"eV": 3.73, "percent_on_the_guest": 0}}}}, "HSE06": {"moments_and_shares": "Hirshfeld's and Voronoi's, in our DFT code", "by_charge": {"+2": {"nearest_atoms_Å": {"O": [1.96, 1.99, 2.01, 2.02]}, "largest_move_of_a_host_atom_Å": 0.69, "the_cell's_moment_μB": 0, "highest_filled_orbital": {"eV": -0.34, "percent_on_the_guest": 1}, "lowest_empty_orbital": {"eV": 4.38, "percent_on_the_guest": 4}}, "-2": {"is_settled": false, "nearest_atoms_Å": {"O": [2.02, 2.02, 2.03, 2.03]}, "largest_move_of_a_host_atom_Å": 1.55, "the_cell's_moment_μB": 0, "highest_filled_orbital": {"eV": 2.05, "percent_on_the_guest": 6}, "lowest_empty_orbital": {"eV": 4.38, "percent_on_the_guest": 0}}}}, "DD-RSH-CAM": {"moments_and_shares": "Hirshfeld's and Voronoi's, in our DFT code", "by_charge": {"+2": {"is_settled": false, "nearest_atoms_Å": {"O": [1.95, 1.98, 1.98, 2.0]}, "largest_move_of_a_host_atom_Å": 0.72, "the_cell's_moment_μB": 0, "highest_filled_orbital": {"eV": -0.46, "percent_on_the_guest": 1}, "lowest_empty_orbital": {"eV": 4.96, "percent_on_the_guest": 1}}, "-2": {"is_settled": false, "nearest_atoms_Å": {"O": [2.0, 2.01, 2.02, 2.02]}, "largest_move_of_a_host_atom_Å": 1.61, "the_cell's_moment_μB": 0, "highest_filled_orbital": {"eV": 2.21, "percent_on_the_guest": 6}, "lowest_empty_orbital": {"eV": 4.85, "percent_on_the_guest": 0}}}}}, "structure": {"host": {"relaxed_in": "r²SCAN", "relaxed_by": "our DFT code", "cell": {"a": 5.916, "b": 11.826, "c": 8.22}, "sites": [["Pb", "4g", 0.2027, 0.1301, 0], ["Pb", "4h", 0.1936, 0.1242, 0.5], ["Zr", "8i", 0.2397, 0.3762, 0.2504], ["O", "4e", 0, 0, 0.2963], ["O", "4f", 0, 0.5, 0.2687], ["O", "4g", 0.1987, 0.9032, 0], ["O", "4h", 0.2235, 0.8446, 0.5], ["O", "8i", 0.0328, 0.2382, 0.2205]], "starting_structure": "a measured one from the Crystallography Open Database"}, "defect_in_r²SCAN": {"supercell_vectors_Å": [[-5.916, 0.0, 8.22], [5.916, 0.0, 8.22], [0.0, 11.826, 0.0]], "the_16_nearest_atoms_from_the_guest_by_charge_Å": {"+2": [["O", -1.4, 1.38, -0.11], ["O", 1.36, -1.46, 0.09], ["O", -1.42, -1.38, 0.29], ["O", 1.43, 1.39, -0.18], ["Pb", -0.32, -0.17, -2.66], ["Pb", -0.34, 0.0, 2.7], ["Zr", 2.93, -0.07, 0.04], ["Zr", -0.15, 3.0, 0.07], ["Zr", -0.03, -3.03, 0.03], ["Zr", -3.06, -0.04, 0.06], ["O", 0.09, 2.65, 2.12], ["O", -0.38, -2.82, -2.03], ["O", -2.83, -0.29, -2.05], ["O", -2.99, 0.26, 2.13], ["O", 3.05, 0.25, 2.09], ["O", 3.23, -0.36, -2.02]], "-2, not settled": [["O", -1.09, -1.69, 0.0], ["O", 1.82, 0.87, 0.0], ["O", 0.23, -0.27, 2.0], ["O", 0.23, -0.27, -2.0], ["Pb", -1.93, 1.88, 0.0], ["Zr", -1.0, -1.98, 2.09], ["Zr", -1.0, -1.98, -2.09], ["Zr", 1.97, 1.02, -2.11], ["Zr", 1.97, 1.01, 2.11], ["Pb", 2.33, -2.13, 0.0], ["O", 0.76, 2.79, -1.94], ["O", 0.76, 2.79, 1.94], ["O", -2.79, -0.7, 2.24], ["O", -2.8, -0.7, -2.24], ["O", 0.55, -3.34, -1.94], ["O", 0.55, -3.34, 1.95]]}}}, "notes": {"on all the methods": ["The perfect crystal gains by a distortion that a defect or a carrier set off in another calculation, so it is probably unstable at 0 K. These numbers count from the undistorted form, and a state whose cell has taken up that distortion comes out too low.", "Charges from +2 to −2 were calculated, in a supercell of 80 atoms whose images lie 10.1 Å apart. There, at one mean-value k-point, away from Γ, VASP relaxed 106 defect structures with PBEsol, and then, with r²SCAN, the best at each charge that the defect held. A relaxation stops, often at its first step in the second functional, once it is predicted to gain under 4 meV more in the first or 8 meV in the second (16 after its first step), and that gain is counted. One that runs out of steps may have up to 50 meV left. The size correction (after Kumagai and Oba) uses a static permittivity of 46 to 157 by axis. Of the structures in PBEsol, 48 began from random places, at charges of +2, +1, 0 and −2, and five of these came to no usable end. Where PBEsol left other forms near the best there, the lowest few were relaxed in r²SCAN too. That stage found no clearly lower state that is counted. Since the first supercell's size can decide between close structures, five more of them, at charges of +2, 0 and −2, were relaxed in r²SCAN in a larger one too. So was one that came of relaxing a winner's structure at a nearby charge in the first supercell, at a charge of −1. For the charge −1 such a structure lies 0.29 eV (7% of HSE06's gap) below the earlier choice there, and 0.12 eV below it in the first supercell. It began from a structure that had won at −2, and takes the earlier one's place in both cells. For the charge −2 such a structure lies 0.29 eV (7% of HSE06's gap) below the earlier choice there, and 0.02 eV below it in the first supercell. It takes that one's place in both cells. A structure that was replaced didn't go on to the hybrids, in which it could be the lower.", "Only its likeliest places and some random ones were calculated, so a lower one may have been missed.", "A guest that takes a host atom's site, and leaves that atom between the others, can count as this defect too, but the search often misses such forms. The values aren't compared with those of the two as separate defects, which may cost less.", "Every value leaves out spin–orbit coupling, which in r²SCAN narrows the host's gap by 0.29 eV (9%).", "The host was relaxed with its symmetry kept. On a coarser k-mesh that both codes took, VASP's gap with the supercell's PAW files differs from our DFT code's in HSE06 by +0.016 eV (+0.4%), and in DD-RSH-CAM by +0.048 eV (+1.1%). The conduction-band bottom is set by our DFT code's gap, so depths below it from VASP's cells would change by as much against VASP's own.", "DD-RSH-CAM's share of exact exchange comes from the electronic permittivity in r²SCAN, and wasn't made self-consistent. Fitted to the screening in the random-phase approximation on r²SCAN's bands, its inverse range is 1.36 Å⁻¹.", "The search can still miss a lower structure. In 91 settled defects of a random sample, twelve further random starting structures at each charge that they held lowered the least energy at some Fermi level by over 0.1 eV in 11, in r²SCAN's first supercell. The median of those falls was 0.4 eV (17% of the gap), and the largest 1.9 eV. Counting unstable charges too, 27 of 424 states fell by over 0.1 eV. This record's values include no such further random structures.", "To scale any error here, 0.1 eV is 2.6% of this crystal's gap in HSE06. The tests and other runs of ours that the methods' notes cite mostly used earlier builds of the programs."], "on r²SCAN": ["Aligned by the mean electrostatic potential, HSE06's valence-band top lies 0.45 eV below r²SCAN's, and its conduction-band bottom 0.14 eV above r²SCAN's, whose gap is 3.27 eV with the supercell's settings. Unless it is said below, a deep level stays put while those edges move, so its depth changes by that edge's shift.", "With r²SCAN, VASP also relaxed the states that are stable or nearly so in a larger supercell, of 160 atoms whose images lie 14.4 Å apart, and corrected them likewise. That changed their energies by −0.09 eV at +2, +0.04 eV at +1, −0.04 eV at +1 with the electron trapped, +0.04 eV at +1 with the electron trapped in another way, +0.13 eV at 0, +0.11 eV at −1 and +0.04 eV at −2. The results include those changes, while the structures and the relaxation that follows a capture are the first cell's. Any other charge takes the change of the nearest one that was repeated without a trapped carrier, or of that one's earlier structure where the larger cell chose another. Counting from the valence-band top, and with the structures that the larger cell chose, the first cell alone gave (+2/−2) at 3.21 eV. Not all of that is settled.", "At a charge of +2, it has 4 O at 1.97 to 2.00 Å. At a charge of −2, it has 4 O at 2.02 Å, and one Pb atom has moved 1.5 Å away from it.", "At a charge of 0 it or the atoms near it can rearrange, but the best such structure that was found misses being stable by 0.19 eV where it comes nearest: it has 4 O at 1.99 to 2.03 Å, and one Pb atom has moved 0.7 Å away from it.", "These energies put the crystal 34 meV per atom above its competing phases of other formulas, so it is taken as level with them, which narrows the chemical potentials' range or fixes them. From its element at 0 K, whatever else that would form, it costs 3.45 eV less.", "The following capture's numbers are only for information, and aren't settled, since the energy of one of its two charges isn't. At a charge of +1 the defect can capture a hole from the valence-band top, which frees 3.44 eV. Of that relaxation, 0.31 eV is the correction for the cell's size, mostly for the ions' polarisation beyond it. The motion and its forces are only those within the cell. By the forces that set off that motion, the phonons' mean energy is 38 meV, and so the Huang–Rhys factor is 30. That makes the band 0.48 eV wide at half its height in the cold, and 0.61 eV at 300 K. The two states' parabolas cross 1.2 eV up, which is the classical barrier to capture without light. Any error in HSE06's gap passes into these energies. This capture is at the level (+2/+1), 3.44 eV above the valence-band top and 0.42 eV below the conduction-band bottom. That isn't among the levels above, since the state at a charge of +1 misses being stable by 0.20 eV where it comes nearest. In that state the electron traps itself. It is shared by two Pb, which close from 3.59 to 3.29 Å and hold 32% and 18% of its orbital.", "At a charge of 0 and −2 at least one starting structure didn't settle, or moved atoms too far out for this cell, and is left out. At a charge of −2 the defect has more electrons than its kind usually holds. The extra electrons may be trapped on the host's atoms beside it, and no run shows whether they would be lower if trapped far away.", "A charge more negative than 0 would be unusual for this defect, and isn't counted. Whether a charge more negative than +2 is stable isn't known, since that turns on an energy that this method can't give.", "These numbers aren't settled, and are only for information. With the Fermi level at the valence-band top, the formation energy came out at 1.42 eV at a charge of +1, 4.65 eV at 0, 8.25 eV at −1 and 10.94 eV at −2. Counted from the valence-band top, the runs put the level (+2/−2) at 3.24 eV.", "O₂ is taken as no richer than at 1000 K and 1 bar, and all else is at 0 K. With the Fermi level less than 1.01 eV above the valence-band top its energy is below zero, so it would form until it had pushed the Fermi level back.", "In such a compound of Pb, HSE06's gap may be too wide as well as too narrow, and the levels' depths err with it. The edges' error also passes into the formation energies of charged states, and of those with a shallow or localised carrier.", "The chemical potentials rest on energies at 0 K in r²SCAN, by our DFT code, of the elements, the host and any competing phases, each relaxed within its symmetry and searched for lower magnetic states in small cells. Those phases were picked from lists of known and predicted crystals by earlier calculations and learned potentials' estimates, so one may have been missed. Unmeasured cells that seem to be only the host with a little of the guest weren't counted.", "Between the charges +2 and −2 this Mg's Bader charge changes by only 0.01 e, so the carriers that make that difference probably lie mostly on the host's atoms.", "Only the nearest neighbours are listed, so longer bonds may be left out."], "on HSE06": ["Our DFT code then relaxed the perfect cell and six of the defect's structures in HSE06, on the same lattice. The perfect cell's atoms moved by up to 0.05 Å, which gained 0.07 eV, and the defect's structures were given the same moves beforehand. The valence-band top and the gap of 3.92 eV are HSE06's by our DFT code for the crystal's own cell, whose atoms were relaxed likewise, but on a k-mesh and with its symmetry kept. That widened the gap by 0.07 eV.", "The study in r²SCAN has these doubts. A charge more negative than 0 would be unusual for this defect, and isn't counted. Whether a charge more negative than +2 is stable isn't known, since that turns on an energy that this method can't give. The hybrid started only from its structures, so a level beside a charge of −2 isn't settled here either.", "At each structure's end our DFT code searched for a lower electronic state, with the net spin free. The atoms were held in that search, so it can miss a state that is lower only once they have moved. For the states that count it found none more than 0.03 eV lower.", "With r²SCAN, VASP also relaxed the states that are stable or nearly so in a larger supercell, of 160 atoms whose images lie 14.4 Å apart, and corrected them likewise. That changed their energies by −0.09 eV at +2, −0.04 eV at +1, +0.13 eV at 0, +0.11 eV at −1 and +0.04 eV at −2. HSE06 wasn't run in that cell, and its energies at those charges are given the same changes. Any other charge takes the change of the nearest one that was repeated without a trapped carrier, or of that one's earlier structure where the larger cell chose another. Where its own electron is spread and not trapped, that state takes the change of the one without it.", "As the Fermi level rises through the gap, the defect's charge seems to go from +2 to −2. (+2/−2) isn't settled, and came out 3.32 eV above the valence-band top and 0.61 eV below the conduction-band bottom. It takes more than one electron at once (negative U), and there the charge +1 lies 0.45 eV higher, 0 lies 0.15 eV higher and −1 lies 0.62 eV higher.", "Counting from the valence-band top, the study from r²SCAN's energies, in HSE06's gap of 3.85 eV on r²SCAN's structure, has (+2/−2) at 3.24 eV. Not all of that study's levels are settled.", "At a charge of +2, it has 4 O at 1.96 to 2.02 Å. At a charge of −2, it has 4 O at 2.03 Å, and one Pb atom has moved 1.5 Å away from it.", "At a charge of 0 it can rearrange, but the best such structure that was found misses being stable by 0.15 eV where it comes nearest: it has 4 O at 2.00 to 2.04 Å, and one Pb atom has moved 0.7 Å away from it.", "The defect's own relaxation in HSE06 gained 0.06 eV at +2, 0.04 eV at +1, 0.07 eV at 0, 0.08 eV at −1 and 0.08 eV at −2.", "The following capture's numbers are only for information, and aren't settled, since one of its two states isn't counted as stable. At a charge of +1 the defect can capture a hole from the valence-band top, which frees 3.76 eV. Of that relaxation, 0.25 eV is the correction for the cell's size, mostly for the ions' polarisation beyond it. The motion and its forces are only those within the cell. By the forces that set off that motion, the phonons' mean energy is 39 meV, and so the Huang–Rhys factor is 29. That makes the band 0.49 eV wide at half its height in the cold, and 0.61 eV at 300 K. The two states' parabolas cross 1.6 eV up, which is the classical barrier to capture without light. Any error in HSE06's gap passes into these energies. This capture is at the level (+2/+1), 3.76 eV above the valence-band top and 0.16 eV below the conduction-band bottom. That isn't among the levels above, since the state at a charge of +1 misses being stable by 0.45 eV where it comes nearest. In that state, with one unpaired electron and 49% of the atoms' spin on two Pb, it has 4 O at 1.98 to 2.04 Å, and one Pb atom has moved 0.9 Å away from it.", "At a charge of 0 and −2 at least one starting structure didn't settle, or moved atoms too far out for this cell, and is left out. At a charge of −2 the defect has more electrons than its kind usually holds. The extra electrons may be trapped on the host's atoms beside it, and no run shows whether they would be lower if trapped far away.", "In such a compound of Pb, HSE06's gap may be too wide as well as too narrow, and the levels' depths err with it.", "Only the nearest neighbours are listed, so longer bonds may be left out."], "on DD-RSH-CAM": ["Our DFT code then relaxed the perfect cell and six of the defect's structures in DD-RSH-CAM, on the same lattice. The perfect cell's atoms moved by up to 0.17 Å, which gained 0.35 eV, and the defect's structures were given the same moves beforehand. The valence-band top and the gap of 4.42 eV are DD-RSH-CAM's by our DFT code for the crystal's own cell, whose atoms were relaxed likewise, but on a k-mesh and with its symmetry kept. That widened the gap by 0.08 eV. DD-RSH-CAM's share of exact exchange falls from 100% at short range to 18% at long range, which is the inverse of the crystal's electronic permittivity, and is half way between at 0.4 Å. Where a band edge is made of d levels whose shell isn't full, DD-RSH-CAM's gap can be far too wide: by 1 to 3 eV in the monoxides from MnO to NiO (Liu et al., 2020, J. Phys.: Condens. Matter 32, 015502). In our tests it is 0.7 eV too wide in TiO₂, whose shell is empty, and in LiCoO₂, whose cobalt has no moment, it is 6.5 eV where HSE06 gives 4.2.", "At each structure's end our DFT code searched for a lower electronic state, with the net spin free. The atoms were held in that search, so it can miss a state that is lower only once they have moved. For the states that count it found none more than 0.03 eV lower.", "With r²SCAN, VASP also relaxed the states that are stable or nearly so in a larger supercell, of 160 atoms whose images lie 14.4 Å apart, and corrected them likewise. That changed their energies by −0.09 eV at +2, −0.04 eV at +1, +0.13 eV at 0, +0.11 eV at −1 and +0.04 eV at −2. DD-RSH-CAM wasn't run in that cell, and its energies at those charges are given the same changes. Any other charge takes the change of the nearest one that was repeated without a trapped carrier, or of that one's earlier structure where the larger cell chose another. Where its own electron is spread and not trapped, that state takes the change of the one without it.", "Its levels in DD-RSH-CAM aren't settled, since the perfect crystal itself gains 0.34 eV in that hybrid, on r²SCAN's lattice, by the distortion that the defect sets off.", "Counting from the valence-band top, the study from r²SCAN's energies, in HSE06's gap of 3.9 eV, has (+2/−2) at 3.24 eV. That puts (+2/−2) 0.62 eV below HSE06's conduction-band bottom. Not all of that study's levels are settled.", "These further numbers aren't settled. By DD-RSH-CAM's own states, at +2, +1, 0, −1 and −2, (+2/−2) lies 0.56 eV below the conduction-band bottom, and the metastable (+2/+1) lies 0.31 eV below the conduction-band bottom."]}, "run_times": ["HSE06 single point, with a search for lower states, in our DFT code, 2 runs (80 to 81 atoms): 169 to 675 s each on 8 vCPUs (AMD EPYC, Intel Xeon).", "HSE06 relaxation, with a search for lower states, in our DFT code, 7 runs (80 to 81 atoms): 530 to 1,928 s each on 8 vCPUs (AMD EPYC, Intel Xeon).", "HSE06 band edges of the host in our DFT code (40 atoms): 43 s on 16 vCPUs (AMD EPYC).", "HSE06 relaxation of the host's own cell in our DFT code (40 atoms): 519 s on 8 vCPUs (Intel Xeon).", "HSE06 band edges of the host in our DFT code (40 atoms): 272 s on 8 vCPUs (Intel Xeon).", "DD-RSH-CAM single point, with a search for lower states, in our DFT code (80 atoms): 997 s on 8 vCPUs (AMD EPYC).", "DD-RSH-CAM relaxation, with a search for lower states, in our DFT code, 8 runs (80 to 81 atoms): 1,310 to 15,997 s each on 8 vCPUs (AMD EPYC, Intel Xeon).", "DD-RSH-CAM band edges of the host in our DFT code (40 atoms): 105 s on 16 vCPUs (AMD EPYC).", "DD-RSH-CAM relaxation of the host's own cell in our DFT code (40 atoms): 431 s on 8 vCPUs (AMD EPYC).", "DD-RSH-CAM band edges of the host in our DFT code (40 atoms): 444 s on 8 vCPUs (Intel Xeon).", "HSE06 single point of a reference in our DFT code (2 atoms): 24 s on 8 vCPUs (AMD EPYC).", "r²SCAN single point, with a search for lower states, in our DFT code, 3 runs (80 to 81 atoms): 49 to 109 s each on 8 vCPUs (AMD EPYC).", "r²SCAN single point of a reference in our DFT code (2 atoms): 4 s on 8 vCPUs (AMD EPYC)."]}